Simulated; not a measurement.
{"material": "P-3m1 Mg(OH)₂(0001) on Fm-3m CoSi₂(111)", "what": "A dielectric film's permittivity, and the inverse capacitance of its ideal interface, calculated in r²SCAN+rVV10", "check_against_measurements": "The interface capacitance from this method failed its check against measurements, so it is only an ideal, abrupt interface's and shouldn't be taken for a real device's. On six measured capacitors it did worse than guessing, being about 60 m²/F too low for two of amorphous Al₂O₃, for which sapphire stood in, and from 7 too low to 9 too high for the others. The permittivities were far better than guessing, but also missed the bars that were set beforehand: the static one through a few crystals with soft modes, and the electronic one narrowly.", "cell": {"method": "Both lattices are from r²SCAN+rVV10 in VASP, and the electrode is strained to fit the film. This is the pair's smallest fit, whose faces needn't be those that would grow. The learned potential PET-MAD, with D3's dispersion, relaxed 32 placings and chose the endings and how the two lie. r²SCAN+rVV10 in our DFT code then relaxed the stack to 0.01 eV/Å, within any symmetry that it nearly had, and with the electrode's last 3 Å held where that potential left it. The DFT runs have no spin. It wasn't searched for unstable modes, and nothing tests whether the two would react.", "film": {"bulk_lattice_lengths_A": [3.12, 3.12, 4.574], "atoms": 100, "thickness_between_outer_atoms_A": 22.5, "plane_at_the_interface_before_relaxing": "4 H"}, "electrode": {"bulk_lattice_lengths_A": [5.308, 5.308, 5.308], "atoms": 36, "thickness_between_outer_atoms_A": 11.2, "plane_at_the_interface_before_relaxing": "3 Si", "strain_in_the_plane": "−4.0% and −4.0%"}, "shortest_distance_across": "2.52 Å, from the electrode's Si to the film's H"}, "definitions": "The permittivity is along the film's normal. For a film of thickness t, 1/C per area is t/(ε ε₀) plus this one interface's inverse capacitance, and a capacitor's other interface adds its own. t counts from where the film would begin if all its atoms had the density of its middle, and each Å by which that plane is moved into the film adds 11.29/ε m²/F. A negative value only means that the film acts thinner than t. The added oxide thickness is the same quantity in Å of SiO₂. The electrode's imperfect screening is included. A small part of that, the Fermi level's rise within its bands, was worked out from its levels outside the program. Here t counts from 1.77 Å above the electrode's highest atom. Our DFT code's own output counts t from the input's dielectric_boundary, midway between the two sides, and lacks that small part, so it prints another value.", "with_relaxed_ions": {"method": "r²SCAN+rVV10, on 5×5 k-points with 0.15 eV of Gaussian smearing. A charged sheet over the film draws in 3×10¹² electrons per cm², and the values come from a straight line through the potential's change in the film. The ions relax in its field, at 0 K, with the film free along its normal and in shear but clamped in its plane. Constant forces cancel those that the first relaxation left.", "program": "Our DFT code (PAW, 500 eV)", "known_error": "The permittivity was a median of 4% from measurements at room temperature, on 39 crystals, but four of the five measured above 30 came out 18 to 110% too high. The inverse capacitance failed its check, and in trials on about 40 stacks a thicker film, a tighter relaxation or an electrode's finer k-mesh moved it by up to 0.8 m²/F, but for one that then fell into another structure.", "warnings": ["Some of these results are doubtful; see the notes after them."], "errors_from_the_lines_bend_and_any_leak_alone": {"permittivity": 0.005, "inverse_capacitance_m2_per_F": 0.04}, "static_permittivity": 4.05, "inverse_interface_capacitance_m2_per_F": -3.4, "added_oxide_thickness_A": -1.2, "notes_on_the_results": {"warnings": ["Relaxing the ions changes the inverse capacitance by 7 m²/F. So large a step can come from a soft shift of the whole film, which depends on this cell's own bonding."]}}, "with_frozen_ions": {"method": "r²SCAN+rVV10, on 5×5 k-points with 0.15 eV of Gaussian smearing. A charged sheet over the film draws in 3×10¹² electrons per cm², and the values come from a straight line through the potential's change in the film. The ions are frozen.", "program": "Our DFT code (PAW, 500 eV)", "known_error": "The permittivity was 5% too high on average, against 36 measured crystals. This inverse capacitance wasn't compared with measurements. A k-mesh twice as fine moved it by up to 0.3 m²/F on ten electrodes. VASP repeated it within 0.5 on five of the six stacks that had a value in both codes.", "errors_from_the_lines_bend_and_any_leak_alone": {"permittivity": 0.0005, "inverse_capacitance_m2_per_F": 0.01}, "electronic_permittivity": 2.55, "inverse_interface_capacitance_m2_per_F": 4.0, "added_oxide_thickness_A": 1.4}, "bulk_crystal": {"method": "The dielectric response of the film's bulk crystal in r²SCAN+rVV10, along the film's normal, at 0 K and in a fixed cell", "program": "our DFT code", "known_error": "Against measurements, the electronic value was 5% too high on average (41 crystals). The static one was a median of 5% off (43), but up to 60% too high where a mode is soft, and over three times too high in rutile.", "pressure_at_this_lattice_GPa": 1.1, "static_permittivity": 4.1, "electronic_permittivity": 2.56}, "structure": {"about": "As relaxed above. The first 100 atoms are the film's.", "cell_in_the_plane_A": [[6.239, 0.0], [-3.12, 5.404]], "symbols": "H O Mg O H H O Mg O H H O Mg O H H O Mg O H H O Mg O H H O Mg O H H O Mg O H H O Mg O H H O Mg O H H O Mg O H H O Mg O H H O Mg O H H O Mg O H H O Mg O H H O Mg O H H O Mg O H H O Mg O H H O Mg O H H O Mg O H H O Mg O H Si Co Si Si Co Si Si Co Si Si Co Si Si Co Si Si Co Si Si Co Si Si Co Si Si Co Si Si Co Si Si Co Si Si Co Si", "positions_A": "1.74 1.19 41.73; 1.74 1.19 40.77; -2.94 5.69 39.74; 0.18 2.09 38.70; 0.18 2.09 37.74; 1.74 1.19 37.11; 1.74 1.19 36.15; 0.18 0.29 35.11; 0.18 2.09 34.07; 0.18 2.09 33.11; 1.74 1.19 32.49; 1.74 1.19 31.53; 0.18 0.29 30.49; 0.18 2.09 29.45; 0.18 2.08 28.49; 1.74 1.19 27.86; 1.74 1.19 26.90; 0.18 0.29 25.86; 0.18 2.09 24.82; 0.16 2.06 23.86; 1.74 1.18 23.24; 1.73 1.19 22.28; -2.94 5.69 21.24; 0.17 2.08 20.20; 0.02 1.84 19.28; 0.18 3.89 41.73; 0.18 3.89 40.77; -1.38 2.99 39.74; -1.38 4.79 38.70; -1.38 4.79 37.74; 0.18 3.89 37.11; 0.18 3.89 36.15; -1.38 2.99 35.11; -1.38 4.79 34.07; -1.38 4.79 33.11; 0.18 3.89 32.49; 0.18 3.89 31.53; -1.38 2.99 30.49; -1.38 4.79 29.45; -1.38 4.79 28.49; 0.18 3.88 27.86; 0.18 3.89 26.90; -1.38 2.99 25.86; -1.38 4.79 24.82; -1.36 4.79 23.86; 0.19 3.85 23.24; 0.18 3.88 22.28; 4.85 2.99 21.23; -1.38 4.78 20.20; -1.10 4.77 19.28; 4.86 1.19 41.73; 4.86 1.19 40.77; 0.18 5.69 39.74; 3.30 2.09 38.70; 3.30 2.09 37.74; 4.86 1.19 37.11; 4.86 1.19 36.15; 3.30 0.29 35.11; 3.30 2.09 34.07; 3.30 2.09 33.11; 4.86 1.19 32.49; 4.86 1.19 31.53; 3.30 0.29 30.49; 3.30 2.09 29.45; 3.30 2.09 28.49; 4.85 1.19 27.86; 4.85 1.19 26.90; 3.30 0.28 25.86; 3.30 2.09 24.82; 3.28 2.11 23.86; 4.82 1.19 23.24; 4.84 1.19 22.28; 3.29 0.29 21.24; 3.29 2.10 20.20; 3.16 2.34 19.28; 3.30 3.89 41.73; 3.30 3.89 40.77; 1.74 2.99 39.74; 1.74 4.79 38.70; 1.74 4.79 37.74; 3.30 3.89 37.11; 3.30 3.89 36.15; 1.74 2.99 35.11; 1.74 4.79 34.07; 1.74 4.79 33.11; 3.30 3.89 32.49; 3.30 3.89 31.53; 1.74 2.99 30.49; 1.74 4.79 29.45; 1.74 4.79 28.49; 3.30 3.89 27.86; 3.30 3.89 26.90; 1.74 2.99 25.86; 1.74 4.79 24.82; 1.73 4.79 23.86; 3.32 3.92 23.24; 3.30 3.89 22.28; 1.73 2.98 21.24; 1.73 4.79 20.21; 1.73 4.79 19.25; 1.72 4.79 6.00; -0.36 1.19 6.70; 3.80 1.19 7.57; -0.36 1.19 9.01; 3.80 1.19 9.91; 1.72 4.79 10.83; 3.80 1.19 12.24; 1.72 4.79 13.16; -0.36 1.19 14.05; 1.72 4.79 15.48; -0.35 1.20 16.39; 3.81 1.18 17.15; 1.72 1.19 6.00; 2.76 2.99 6.70; 0.68 2.99 7.57; 2.76 2.99 9.01; 0.68 2.99 9.91; 1.72 1.19 10.83; 0.68 2.99 12.24; 1.72 1.19 13.15; 2.76 2.99 14.05; 1.72 1.19 15.47; 2.77 2.98 16.39; 0.69 3.00 17.15; -1.40 2.99 6.00; -0.36 4.79 6.70; -2.44 4.79 7.57; -0.36 4.79 9.01; -2.44 4.79 9.91; -1.40 2.99 10.83; -2.44 4.79 12.24; -1.40 2.99 13.15; -0.36 4.79 14.05; -1.40 2.99 15.47; -0.37 4.79 16.39; -2.45 4.79 17.15"}, "run_times": ["structure search with the learned potential PET-MAD and D3 (136 atoms): 296 s on 16 vCPUs (AMD EPYC).", "r²SCAN+rVV10 relaxation of the stack in our DFT code (136 atoms): 621 s on 16 vCPUs (AMD EPYC).", "r²SCAN+rVV10 gating of the stack with frozen ions in our DFT code (136 atoms): 501 s on 16 vCPUs (AMD EPYC).", "r²SCAN+rVV10 gating of the stack with relaxed ions in our DFT code (136 atoms): 1,144 s on 32 vCPUs (AMD EPYC).", "r²SCAN+rVV10 dielectric response of the bulk crystal in our DFT code (5 atoms): 28 s on 16 vCPUs (AMD EPYC)."]}